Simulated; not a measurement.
{"formula": "RbAgCo2Cl6", "space_group": "C2/c", "property": "magnetic ground state among collinear orders", "method": {"name": "r²SCAN+U+rVV10 (U = 2.3 eV on Co)", "program": "dft", "known_error": "On oxides and halides with a U in our tests, it told rightly whether a magnet has a net moment or is an antiferromagnet in 158 of 184, missed measured ordered moments by 0.3 μB on average, and gave an order to 10 of 11 that really have none. Its competing phases and elements may have used any of our builds. Put on one zero, their energies agreed within 0.13 meV per atom in nine of ten, but about one magnetic run in fifty ended in another state."}, "notes": ["The moments are spins alone, and a site's is that within a sphere whose radius is about 0.4 of its atom's shortest bond.", "A label such as Cl1 counts that element's sites, in the structure's order.", "In our tests on five chlorides and bromides, the gap in r²SCAN with a U was up to 1.5 eV too narrow."], "caution": "Some of these results are doubtful; see the notes after them.", "structure": {"cell": {"a": 13.158, "b": 11.688, "c": 7.007, "beta": 106.49}, "sites": [["Rb", "4e", 0, 0.1927, 0.25], ["Ag", "4e", 0, 0.6075, 0.25], ["Co", "8f", 0.2146, 0.0916, 0.7657], ["Cl", "8f", 0.1087, 0.4214, 0.1375], ["Cl", "8f", 0.1348, 0.0324, 0.0051], ["Cl", "8f", 0.1599, 0.271, 0.6783]], "relaxed_in": "r²SCAN+U+rVV10 (U = 2.3 eV on Co)", "starting_structure": "a calculated one from the Alexandria database"}, "values": {"magnetic_order": "antiferromagnetic", "kind_of_order_is_decided_in_this_method": true, "net_moment_μB_per_formula_unit": 0.0, "site_moments_μB": {"Co": [2.56, -2.56], "Cl1": [0.04, -0.04], "Cl3": [0.05, -0.05]}, "list_of_orders": [{"order": "the ground state's order (spins opposed in all of the Co–Co pairs at 4.11 Å, all at 4.86 Å and none at 5.59 Å)", "energy_meV_per_magnetic_atom": -13.9}, {"order": "spins opposed in all of the Co–Co pairs at 4.11 Å, none at 4.86 Å and all at 5.59 Å", "energy_meV_per_magnetic_atom": -13.6}, {"order": "spins opposed in all of the Co–Co pairs at 4.11 Å, all at 4.86 Å and all at 5.59 Å", "energy_meV_per_magnetic_atom": -13.5}, {"order": "spins opposed in all of the Co–Co pairs at 4.11 Å, none at 4.86 Å and none at 5.59 Å", "energy_meV_per_magnetic_atom": -13.4}, {"order": "parallel spins", "energy_meV_per_magnetic_atom": 0}]}, "ground_state": {"method": "r²SCAN+U+rVV10", "program": "dft", "energy_above_hull_meV_per_atom": 44}, "notes_on_the_results": {"notes": ["By their coarse meshes of k-points, the list's energies can be several meV off.", "Spins are opposed in all of the Co–Co pairs at 4.11 Å and in all at 4.86 Å. The spins form alternating (001) layers, 3.4 Å apart.", "This is the lowest state found from 11 collinear starts. The list's distances and energies, per Co, are from rougher runs with fewer k-points, on the structure relaxed from parallel spins. With the full k-points, and relaxed only where that promised a gain, this state lies 13.9 meV per Co below parallel spins. Relaxing this order promised next to no gain, so its structure is the one to which the parallel start relaxed. The list leaves out further states, from −7.1 up.", "The electrons with a U may settle in several states, and this is the lowest that a search found in this cell."]}}